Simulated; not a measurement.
{"kind": "a ferroelectric domain wall's energy and its barrier to moving", "material": "HfO₂", "phase": "the polar orthorhombic phase (Pca2₁), with its long axis a, its polar and spacer layers of oxygen stacked along b, and its polar axis c. Its non-polar parent is taken as the cubic fluorite", "condition": "a bulk crystal strained across its polar axis, by 0% along a and +3% along b, with c relaxed, as in a film", "wall": "180° wall on (010), with the tetragonal pattern reversed and the polar layers shifted by half a cell", "domains": "B is A under the operation (−a,−b,−c) about a cation's site of the cubic fluorite. The tetragonal pattern is the oxygen columns' alternating shift along a.", "route": "As the wall moves, each oxygen stays within its own tetrahedron of cations.", "method": "Plane-wave PAW DFT at 0 K, with no applied field and no zero-point energy, in our DFT code, whose builds are named with the runs below. The main method is r²SCAN+rVV10, on whose forces the structures were relaxed. The periodic cell has 132 sites and two walls, and is 57 Å long. Its first two vectors are the single domain's, and its third was free, under that domain's own stress, so that the energies are enthalpies. The two domains were joined at a plane and relaxed. After a first, narrower search, the learned potential PET-MAD relaxed 180 shaken or shifted copies of one wall, in 2 rounds that each began from the lowest form so far. DFT relaxed 5 forms, that of the first search included, each with the second wall made an image of the first, and the wall's energy is half of the cell's excess. A form was barred if it changed the middle of a domain, moved the wall, left over 11.5 Å with no polar row, had a monoclinic layer or reversed the polarisation more than once. The step is a climbing elastic band of 20 images, on which one wall moves by 5.17 Å to its next like place, everywhere at once. PET-MAD relaxed 12 starting paths, and DFT 2 of them, with steps that the potential proposed. For those starts and steps, a rough term for long-range electric fields was added to the potential. r²SCAN and PBEsol each relaxed the main method's form again, on its own relaxed crystal's lattice, and its band too if that form lasted. The values in LDA and HSE06 are single points on the main method's structures, stretched to each one's own lattice, which tend to agree better than separate relaxations would. Our DFT code's energies are on a 4×4×1 k-mesh through Γ, where the relaxations had it shifted, at a cutoff of 540 eV (510 in HSE06). Its search for lower electronic states was on for each of those points, which were closed shells, without spin. A real wall moves far more easily, by small nuclei and with the help of heat.", "numerical_checks": "In a few early wurtzites and PbTiO₃, VASP's wall energies and barriers on the same structures lay within 3% of these. In 19 walls a search three times as wide changed no energy by over 0.1%, and lowered no barrier by over 3.4 mJ/m² (7%). In short cells of 17 wurtzites and PbTiO₃ the RPA's wall energies lay 3 to 14% over r²SCAN's, and its barriers within 9%. In AgI, CuI and CuBr its energies were 25 to 290% higher, and its barriers up to 41%. In nine fluorites its energies lay within 3%, but for the Pbca wall's, which were about 10 mJ/m² (35 to 71%) lower, and its barriers were up to 54% higher. In longer cells GaN's values moved by under 1%, and the energy and barrier of PbTiO₃'s 90° wall by 1.5 and 11%.", "series": ["The 180° wall on (010), with the tetragonal pattern reversed and the polar layers shifted by half a cell, moving so that each oxygen stays within its own tetrahedron of cations, in bulk HfO₂ that is strained across its polar axis, changing the strain along b"], "lab_check": "No measured wall energy, barrier or binding energy was found for HfO₂ or ZrO₂, so these values are unchecked. Of the first twelve 180° walls calculated in Hf₀.₅Zr₀.₅O₂, the main method's lowest is the one that is locally Pbca, which is the one that has been imaged (PMC8814215). That is a weak test, since earlier calculations agree. A preprint's line scans find more La at two of HfO₂'s walls than in the domains (arXiv:2603.15041), and our mark, set beforehand, was that La paired with a vacancy binds by over 0.05 eV at more than half of the walls. It does so at four of the six that were calculated, one of them by only 0.07 eV, and the other two give no binding, since the vacancy hops. That too is weak, as it tests only a sign, and our rule for telling a hop was settled after those runs.", "doubts": ["A step of this wall has several routes, often within about a tenth of each other, which the methods rank differently. All follow the main method's here, so another's own barrier can be lower, the LDA's perhaps by a third.", "Some of these results are doubtful; see the notes after them."], "barrier_to_one_step_mJ_per_m2": {"r²SCAN+rVV10": 308.9, "r²SCAN": 288.9, "PBEsol": 299.2, "LDA": 346.3, "HSE06": 280.9}, "frame": "The wall lies in the xy plane, with the domain A above it and B below, and a step moves it upwards, so that B grows. From the non-polar parent, A's cations are shifted against its anions towards +x, and B's towards −x, and at a 90° wall both towards +z as well. A row is a line of atoms along x.", "in_r²SCAN+rVV10": {"single_domain": {"lattice_Å": {"a": 5.231, "b": 5.168, "c": 4.995}, "tensile_stress_GPa": {"a": 3.2, "b": 11.3, "c": 0.0}, "change_of_polarisation_as_the_wall_passes_by_Berry_phases_µC_per_cm2": 99.9}, "expansion_across_the_wall_pm": 3, "offset_of_A's_cation_lattice_from_B's_along_x_and_y_pm": [-14, 0], "form": "The wall has split in two. The polarisation reverses across one spacer layer, as in the antipolar phase (Pbca), and the extra layer lies within one domain, between polar layers of the same sign.", "rows_across_the_wall": {"columns": "element, height above the wall (Å), shift along x (Å) from the middle of its four cations in the cubic parent", "rows": ["O -8.9 0.552", "O -8.9 0.553", "O -6.3 0.006", "O -6.3 0.005", "O -3.7 0.577", "O -3.7 0.585", "O -1.1 0.013", "O -1.1 -0.017", "O 1.5 -0.559", "O 1.5 -0.528", "O 4.1 -0.004", "O 4.1 -0.071", "O 6.6 -0.200", "O 6.6 -0.029"]}, "bonds_and_charges": {"about": "An ion's neighbours are the counter-ions within 1.27 times the mean of its three shortest bonds.", "in_a_domain": {"Hf": {"ions_by_number_of_neighbours": {"7": 4}, "shortest_mean_longest_bond_Å": [2.054, 2.157, 2.253], "least_and_most_Bader_charge": [2.74, 2.74]}, "O": {"least_and_most_Bader_charge": [-1.38, -1.36]}}, "within_2.9_Å_of_the_wall": {"Hf": {"ions_by_number_of_neighbours": {"7": 6}, "shortest_mean_longest_bond_Å": [2.044, 2.158, 2.324], "least_and_most_Bader_charge": [2.74, 2.74]}, "O": {"least_and_most_Bader_charge": [-1.38, -1.36]}}, "the_same_at_the_top_of_the_step": {"O": {"least_and_most_Bader_charge": [-1.38, -1.35]}, "Hf": {"ions_by_number_of_neighbours": {"6": 1, "7": 3}, "shortest_mean_longest_bond_Å": [2.024, 2.16, 2.573], "least_and_most_Bader_charge": [2.73, 2.75]}}}, "step": {"wall's_area_in_the_cell_Å2": 26.1, "images'_energies_meV": [0, 21, 112, 159, 208, 149, 218, 144, 187, 355, 504, 422, 464, 398, 419, 419, 493, 372, 280, 175, 35, -1], "share_of_the_step's_dipole_by_formal_charges": [0.0, -0.01, -0.07, -0.1, -0.1, 0.03, 0.01, 0.17, 0.15, 0.14, 0.25, 0.4, 0.34, 0.38, 0.51, 0.58, 0.78, 0.87, 0.93, 0.9, 0.96, 1.0], "furthest_move": "O, by 1.70 Å", "order": "The cell's 2 moving rows go partly out of step."}}, "in_r²SCAN": {"lattice_Å": {"a": 5.246, "b": 5.181, "c": 5.011}, "tensile_stress_GPa": {"a": 3.0, "b": 11.2, "c": 0.0}, "change_of_polarisation_as_the_wall_passes_by_Berry_phases_µC_per_cm2": 95.7}, "in_PBEsol": {"lattice_Å": {"a": 5.228, "b": 5.168, "c": 4.992}, "tensile_stress_GPa": {"a": 3.0, "b": 10.7, "c": 0.0}, "change_of_polarisation_as_the_wall_passes_by_Berry_phases_µC_per_cm2": 100.6}, "band_edges": {"about": "On the k-mesh, with the potentials lined up in the middles of the domains.", "r²SCAN+rVV10": {"gap_of_a_single_domain_eV": 4.901, "gap_of_the_cell_with_walls_eV": 4.531, "shifts_of_its_valence_and_conduction_edges_eV": [0.18, -0.19]}, "HSE06": {"gap_of_a_single_domain_eV": 6.042, "gap_of_the_cell_with_walls_eV": 5.652, "shifts_of_its_valence_and_conduction_edges_eV": [0.19, -0.2]}}, "structure_in_r²SCAN+rVV10": {"about": "The atoms within 5.5 Å of the plane where the domains were joined, in Å.", "cell": [[4.995, 0.0, 0.0], [0.0, 5.231, 0.0], [-0.003, 0.004, 56.908]], "atoms": ["Hf -0.042 -0.165 -5.319", "Hf 2.455 2.780 -5.320", "O 1.771 1.938 -3.565", "O 4.268 0.677 -3.564", "O 1.779 4.552 -4.327", "O 4.277 3.294 -4.326", "Hf -0.067 2.444 -2.570", "Hf 2.430 0.170 -2.570", "O 1.183 1.262 -1.167", "O 3.680 1.353 -1.166", "O 1.153 3.978 -1.571", "O 3.650 3.869 -1.571", "Hf -0.091 -0.163 -0.167", "Hf 2.406 2.778 -0.168", "O 0.566 0.700 1.565", "O 3.063 1.915 1.565", "O 0.597 3.319 0.852", "O 3.095 4.526 0.852", "Hf -0.156 2.485 2.570", "Hf 2.341 0.131 2.570", "O 1.132 1.517 3.923", "O 3.629 1.098 3.925", "O 1.065 4.114 3.685", "O 3.563 3.731 3.688", "Hf -0.068 -0.038 5.081", "Hf 2.429 2.651 5.085"]}, "notes_on_the_results": {"doubts": ["In r²SCAN+rVV10: Even after images were added, an atom moves by over 0.45 Å between two on the band's upper part, so a hump could lie between them."]}, "run_times": ["r²SCAN+rVV10 relaxation of the unit cell in our DFT code, with starts or steps proposed by the learned potential PET-MAD, and its Berry phases, 2 runs (12 atoms): 73 to 75 s each on 8 vCPUs (AMD EPYC).", "r²SCAN+rVV10 relaxations and elastic bands of a clean wall in our DFT code, with starts or steps proposed by the learned potential PET-MAD and a rough term for long-range fields (132 atoms): 27,451 s on 16 vCPUs (Intel Xeon).", "search for a wall's forms by the learned potential PET-MAD, with a rough term for long-range fields, 2 runs (132 atoms): 463 to 886 s each on 16 vCPUs (AMD EPYC, Intel Xeon).", "r²SCAN+rVV10 relaxation of a clean wall in our DFT code, with starts or steps proposed by the learned potential PET-MAD, 6 runs (132 atoms): 255 to 411 s each on 16 vCPUs (AMD EPYC, Intel Xeon).", "search for a wall's paths by the learned potential PET-MAD, with a rough term for long-range fields (132 atoms): 1,653 s on 16 vCPUs (AMD EPYC).", "r²SCAN+rVV10 elastic band of a clean wall in our DFT code, with starts or steps proposed by the learned potential PET-MAD and a rough term for long-range fields, 5 runs (132 atoms): 3,333 to 6,587 s each on 16 vCPUs (AMD EPYC, Intel Xeon 6975P-C).", "r²SCAN+rVV10 single points in our DFT code, with a search for lower electronic states (132 atoms): 2,175 s on 16 vCPUs (AMD EPYC 9755).", "LDA relaxation of the unit cell in our DFT code, with starts or steps proposed by the learned potential PET-MAD, and its Berry phases, 2 runs (12 atoms): 55 to 109 s each on 8 vCPUs (AMD EPYC, Intel Xeon).", "LDA single points in our DFT code, with a search for lower electronic states (132 atoms): 353 s on 16 vCPUs (Intel Xeon 6975P-C).", "HSE06 relaxation of the unit cell in our DFT code, with starts or steps proposed by the learned potential PET-MAD, 2 runs (12 atoms): 63 to 84 s each on 8 vCPUs (AMD EPYC, Intel Xeon).", "HSE06 single points in our DFT code, with a search for lower electronic states (132 atoms): 174 s on one H100.", "r²SCAN relaxation of the unit cell in our DFT code, with starts or steps proposed by the learned potential PET-MAD, and its Berry phases, 2 runs (12 atoms): 61 to 62 s each on 8 vCPUs (AMD EPYC).", "r²SCAN relaxations and elastic bands of a clean wall in our DFT code, with starts or steps proposed by the learned potential PET-MAD and a rough term for long-range fields (132 atoms): 27,115 s on 16 vCPUs (Intel Xeon).", "r²SCAN relaxation of a clean wall in our DFT code, with starts or steps proposed by the learned potential PET-MAD, 2 runs (132 atoms): 495 to 700 s each on 16 vCPUs (AMD EPYC 9755).", "r²SCAN elastic band of a clean wall in our DFT code, with starts or steps proposed by the learned potential PET-MAD and a rough term for long-range fields (132 atoms): 8,769 s on 16 vCPUs (AMD EPYC 9755).", "r²SCAN single points in our DFT code, with a search for lower electronic states (132 atoms): 1,911 s on 16 vCPUs (AMD EPYC 9755).", "PBEsol relaxation of the unit cell in our DFT code, with starts or steps proposed by the learned potential PET-MAD, and its Berry phases, 2 runs (12 atoms): 63 to 90 s each on 8 vCPUs (AMD EPYC).", "PBEsol relaxations and elastic bands of a clean wall in our DFT code, with starts or steps proposed by the learned potential PET-MAD and a rough term for long-range fields (132 atoms): 10,507 s on 16 vCPUs (AMD EPYC).", "PBEsol relaxation of a clean wall in our DFT code, with starts or steps proposed by the learned potential PET-MAD, 2 runs (132 atoms): 257 to 316 s each on 16 vCPUs (AMD EPYC, AMD EPYC 9755).", "PBEsol elastic band of a clean wall in our DFT code, with starts or steps proposed by the learned potential PET-MAD and a rough term for long-range fields, 2 runs (132 atoms): 3,895 to 6,878 s each on 16 vCPUs (AMD EPYC 9755).", "PBEsol single points in our DFT code, with a search for lower electronic states (132 atoms): 231 s on 16 vCPUs (AMD EPYC)."]}